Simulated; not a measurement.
{"material": "NiZn on Ge(001)", "family": "metallic compounds on silicon and germanium", "design": {"semiconductor": "Ge", "face": "(001)", "contact": "NiZn"}, "name": "NiZn on Ge(001)", "semiconductor": "Ge", "semiconductor_face": "(001)", "contact": "NiZn", "contact_structure": "relaxed from COD 1538139", "contact_space_group": "P4/mmm", "spin": "none, so any magnetic order is left out", "terminating_element": null, "segregated_element": null, "method": "Periodic cells of alternating semiconductor and contact, each with two interfaces and its own orientation of the contact, which takes the strain. The learned potential PET-MAD chose each cell's endings and arrangement. Our DFT code then relaxed all but the semiconductor's middle in r²SCAN (PAW, 480 eV). A barrier joins r²SCAN's Fermi level to the bulk's HSE06 band edges through the electrostatic potential in that middle, with spin–orbit coupling in the valence edge. It and the interface energy are means of the cell's two interfaces. The interface energy is against the bulk semiconductor and the strained contact, whose strain energy is the learned potential's, at the chemical potentials given, which are in the middle of any range that is left free, and against the pure element for any added atoms. That with no reservoir has each cell at the potentials that favour it least, of those that the two crystals allow. A relaxation has settled once its forces are under 0.12 eV/Å and the next step promises under 0.03 eV, or once they are under 0.35 eV/Å and two steps have gained under 0.03 eV.", "check_against_measurements": {"summary": "This method failed its comparison with measurements on such contacts. Against published barriers of 12 compound contacts on Si and Ge, half of them sputtered nitrides and most with one reading, it was 0.30 eV off (root mean square). The difference between two contacts was 0.36 eV off, which is worse than the 0.26 eV of predicting none, and had the right sign in only 7 of 18 pairs that differ by 0.2 eV or more. Three of the nitrides, including the worst miss, had an amorphous layer at the interface, which the calculation lacks, but it fails without them too. SiGe and interface energies are unchecked. So these values are this method's, and aren't known to be a real contact's.", "properties": {}}, "known_limit": "In the comparison with measurements, six of the seven contacts on Ge whose electron barriers were calculated under 0.35 eV measure 0.49 to 0.60 eV. So a low calculated electron barrier on Ge, or a high one for holes, is probably not a real contact's.", "notes": ["every interface is clean and at 0 K; the search lets the outer 3 to 4 Å of each crystal mix, which for a reactive metal can take up most or all of the contact, as that may be only 11 Å thick", "the search is short and can miss the lowest arrangement, and the barriers have no image lowering or band bending", "the k-mesh is shifted to leave out the zone's centre, so states at a band's very edge aren't sampled; a negative barrier means that the Fermi level lies in the band, and its size is rough", "VASP supplied the band edges' small steps from the k-mesh to the true extrema, and the spin–orbit shift"], "caution": "Some of these results are doubtful; see the notes after them.", "electron_barrier_eV": 0.59, "hole_barrier_eV": 0.07, "hse06_band_gap_eV": 0.65, "interface_energy_J_per_m2": 0.82, "interface_energy_with_no_reservoir_J_per_m2": 1.04, "values_are": "means over the cells", "cells_without_a_result": 0, "barrier_standard_error_eV": 0.08, "barrier_standard_error_is": "from the 0.14 eV by which such a contact's cells usually scatter", "chemical_potentials_against_the_elements_eV": {"Ge": 0.0, "Ni": -0.25, "Zn": -0.25}, "cells": [{"contact_face": "(101)", "contact_strains_percent": [-0.5, -3.9], "area_angstrom2": 64.4, "formula": "Ge72Ni42Zn38", "electron_barrier_eV": 0.68, "hole_barrier_eV": -0.02, "interface_energy_J_per_m2": 0.54, "rough_electron_barriers_at_the_semiconductors_upper_and_lower_faces_from_the_field_in_its_middle_eV": [0.74, 0.62], "k_mesh": [4, 4, 1], "largest_force_eV_per_angstrom": 0.035, "relaxation_settled": true, "thickest_mixed_layer_angstrom": 1.3, "contact_atoms": 80, "contact_atoms_over_3.6_angstrom_from_the_semiconductors": 51, "structure_from_the_learned_potential": {"lattice_angstrom": [[8.027, 0.0, 0.0], [0.0, 8.027, 0.0], [-2.016, -3.064, 39.423]], "species": ["Zn", "Zn", "Zn", "Zn", "Zn", "Zn", "Ni", "Ni", "Ni", "Ni", "Ni", "Ni", "Ni", "Ni", "Ni", "Ni", "Zn", "Zn", "Zn", "Zn", "Ni", "Zn", "Zn", "Ni", "Ge", "Ge", "Ge", "Ge", "Ge", "Ge", "Ge", "Ge", "Ge", "Ge", "Ge", "Ge", "Ge", "Ge", "Ge", "Ge", "Ge", "Ge", "Ge", "Ge", "Ge", "Ge", "Ge", "Ge", "Ge", "Ge", "Ge", "Ge", "Ge", "Ge", "Ge", "Ge", "Ge", "Ge", "Ge", "Ge", "Ge", "Ge", "Ge", "Ge", "Ge", "Ge", "Ge", "Ge", "Ge", "Ge", "Ge", "Ge", "Ge", "Ge", "Ge", "Ge", "Ge", "Ge", "Ge", "Ge", "Ge", "Ge", "Ge", "Ge", "Ge", "Ge", "Ge", "Ge", "Ge", "Ge", "Ge", "Ge", "Ni", "Ni", "Zn", "Ge", "Ge", "Ni", "Ni", "Ni", "Zn", "Ni", "Ge", "Ge", "Ni", "Ni", "Ni", "Ni", "Zn", "Ni", "Ni", "Zn", "Zn", "Zn", "Zn", "Zn", "Ni", "Zn", "Ni", "Zn", "Ni", "Zn", "Ni", "Zn", "Ni", "Zn", "Ni", "Zn", "Ni", "Zn", "Ni", "Zn", "Ni", "Zn", "Ni", "Zn", "Ni", "Zn", "Ni", "Zn", "Ni", "Zn", "Ni", "Zn", "Ni", "Zn", "Ni", "Zn", "Ni", "Zn", "Ni", "Zn"], "cartesian_positions_angstrom": [[2.014, 3.903, -16.951], [2.015, 7.93, -16.939], [4.711, 3.912, -16.882], [4.713, 7.929, -16.862], [7.341, 7.93, -16.862], [7.343, 3.91, -16.882], [3.333, 5.93, -16.835], [0.687, 1.908, -16.95], [0.695, 5.931, -16.835], [6.028, 5.924, -16.834], [6.026, 1.906, -16.963], [3.342, 1.908, -16.948], [3.321, 4.065, -14.909], [0.711, 0.048, -14.901], [0.708, 4.066, -14.91], [3.318, 0.049, -14.9], [7.373, 2.045, -14.872], [4.679, 6.062, -14.778], [7.375, 6.062, -14.778], [4.682, 2.044, -14.868], [6.029, 0.05, -14.587], [2.015, 6.067, -14.623], [2.013, 2.055, -14.705], [6.029, 4.058, -14.6], [7.681, 0.023, -12.851], [4.38, 0.021, -12.851], [7.678, 4.008, -12.858], [4.383, 4.009, -12.856], [7.947, 6.027, -11.407], [4.113, 2.016, -11.393], [7.947, 2.017, -11.391], [4.119, 6.027, -11.408], [2.02, 6.024, -10.079], [2.018, 2.013, -10.065], [6.032, 6.024, -9.875], [6.029, 2.012, -9.865], [2.014, 0.001, -8.608], [2.014, 4.022, -8.606], [6.029, 8.028, -8.472], [6.03, 4.021, -8.47], [3.99, 8.029, -7.113], [0.038, 4.017, -7.109], [0.037, 0.004, -7.112], [3.99, 4.018, -7.112], [4.004, 6.024, -5.683], [4.005, 2.01, -5.684], [0.013, 6.024, -5.683], [0.013, 2.01, -5.683], [6.02, 2.007, -4.257], [6.02, 6.02, -4.257], [2.007, 2.007, -4.257], [2.007, 6.02, -4.257], [6.02, 4.013, -2.838], [6.02, 8.027, -2.838], [2.007, 4.013, -2.838], [2.007, 8.027, -2.838], [0.0, 0.0, -1.419], [0.0, 4.013, -1.419], [4.013, 0.0, -1.419], [4.013, 4.013, -1.419], [0.0, 2.007, 0.0], [0.0, 6.02, 0.0], [4.013, 2.007, 0.0], [4.013, 6.02, 0.0], [2.007, 6.02, 1.419], [2.007, 2.007, 1.419], [6.02, 6.02, 1.419], [6.02, 2.007, 1.419], [2.007, 8.027, 2.838], [2.007, 4.013, 2.838], [6.02, 8.027, 2.838], [6.02, 4.013, 2.838], [4.013, 4.013, 4.257], [4.013, 0.0, 4.257], [8.027, 4.013, 4.257], [8.027, 0.0, 4.257], [4.013, 6.02, 5.737], [4.009, 2.008, 5.656], [8.026, 6.022, 5.722], [8.022, 2.0, 5.642], [6.026, 2.01, 7.047], [1.989, 2.007, 7.047], [6.03, 5.998, 7.2], [1.994, 5.998, 7.2], [6.004, 0.045, 8.561], [2.008, 0.043, 8.564], [1.964, 3.941, 8.564], [6.05, 3.943, 8.567], [8.018, 0.964, 9.813], [4.005, 3.434, 9.855], [4.004, 0.853, 9.919], [8.019, 3.554, 10.066], [6.182, 0.095, 10.979], [1.825, 0.098, 10.987], [8.018, 6.497, 11.918], [5.439, 6.098, 11.998], [2.573, 6.099, 12.0], [4.007, 4.074, 12.081], [1.257, 4.099, 12.159], [6.755, 4.096, 12.163], [-0.007, 1.755, 12.242], [4.006, 0.078, 12.163], [2.544, 2.059, 12.283], [5.467, 2.057, 12.282], [4.008, 6.06, 13.979], [6.712, 6.014, 14.075], [1.302, 6.014, 14.075], [4.008, 2.004, 14.22], [8.02, 0.014, 14.204], [6.705, 2.038, 14.361], [1.31, 2.037, 14.361], [8.02, 4.034, 14.291], [2.63, 0.011, 14.222], [2.678, 4.055, 14.292], [5.384, 0.011, 14.224], [5.336, 4.055, 14.293], [6.68, 8.157, 16.292], [8.022, 2.145, 16.424], [6.684, 4.142, 16.374], [8.022, 6.152, 16.203], [4.008, 8.155, 16.303], [5.331, 2.148, 16.368], [4.008, 4.152, 16.364], [5.344, 6.148, 16.166], [1.337, 8.158, 16.291], [2.686, 2.148, 16.368], [1.333, 4.141, 16.374], [2.672, 6.149, 16.165], [6.68, 6.364, 18.273], [8.023, 0.353, 18.374], [6.674, 2.367, 18.459], [8.023, 4.375, 18.426], [4.009, 6.367, 18.262], [5.346, 0.354, 18.374], [4.01, 2.366, 18.452], [5.342, 4.377, 18.421], [1.34, 6.365, 18.273], [2.673, 0.354, 18.374], [1.345, 2.366, 18.459], [2.677, 4.377, 18.421], [6.675, 4.633, 20.479], [8.025, 6.631, 20.375], [6.678, 0.614, 20.447], [8.024, 2.627, 20.504], [4.011, 4.631, 20.489], [5.347, 6.629, 20.38], [4.011, 0.613, 20.453], [5.346, 2.622, 20.521], [1.348, 4.633, 20.478], [2.674, 6.629, 20.379], [1.344, 0.614, 20.446], [2.675, 2.622, 20.52]]}, "structure_relaxed_in_r2scan": {"lattice_angstrom": [[8.027, 0.0, 0.0], [0.0, 8.027, 0.0], [-2.017, -2.94, 39.454]], "species": ["Zn", "Zn", "Zn", "Zn", "Zn", "Zn", "Ni", "Ni", "Ni", "Ni", "Ni", "Ni", "Ni", "Ni", "Ni", "Ni", "Zn", "Zn", "Zn", "Zn", "Ni", "Zn", "Zn", "Ni", "Ge", "Ge", "Ge", "Ge", "Ge", "Ge", "Ge", "Ge", "Ge", "Ge", "Ge", "Ge", "Ge", "Ge", "Ge", "Ge", "Ge", "Ge", "Ge", "Ge", "Ge", "Ge", "Ge", "Ge", "Ge", "Ge", "Ge", "Ge", "Ge", "Ge", "Ge", "Ge", "Ge", "Ge", "Ge", "Ge", "Ge", "Ge", "Ge", "Ge", "Ge", "Ge", "Ge", "Ge", "Ge", "Ge", "Ge", "Ge", "Ge", "Ge", "Ge", "Ge", "Ge", "Ge", "Ge", "Ge", "Ge", "Ge", "Ge", "Ge", "Ge", "Ge", "Ge", "Ge", "Ge", "Ge", "Ge", "Ge", "Ni", "Ni", "Zn", "Ge", "Ge", "Ni", "Ni", "Ni", "Zn", "Ni", "Ge", "Ge", "Ni", "Ni", "Ni", "Ni", "Zn", "Ni", "Ni", "Zn", "Zn", "Zn", "Zn", "Zn", "Ni", "Zn", "Ni", "Zn", "Ni", "Zn", "Ni", "Zn", "Ni", "Zn", "Ni", "Zn", "Ni", "Zn", "Ni", "Zn", "Ni", "Zn", "Ni", "Zn", "Ni", "Zn", "Ni", "Zn", "Ni", "Zn", "Ni", "Zn", "Ni", "Zn", "Ni", "Zn", "Ni", "Zn", "Ni", "Zn"], "cartesian_positions_angstrom": [[2.012, 3.891, -16.955], [2.012, 7.915, -16.948], [4.707, 3.9, -16.89], [4.705, 7.916, -16.875], [7.346, 7.916, -16.875], [7.344, 3.9, -16.89], [3.332, 5.92, -16.848], [0.685, 1.895, -16.959], [0.692, 5.92, -16.848], [6.025, 5.918, -16.823], [6.026, 1.891, -16.952], [3.339, 1.895, -16.959], [3.319, 4.073, -14.897], [0.71, 0.057, -14.892], [0.706, 4.073, -14.897], [3.314, 0.057, -14.892], [7.377, 2.055, -14.87], [4.67, 6.074, -14.785], [7.381, 6.074, -14.785], [4.674, 2.055, -14.87], [6.026, 0.063, -14.637], [2.012, 6.078, -14.645], [2.012, 2.064, -14.715], [6.026, 4.076, -14.642], [7.636, 0.03, -12.849], [4.415, 0.03, -12.849], [7.634, 4.012, -12.854], [4.416, 4.012, -12.853], [7.939, 6.032, -11.409], [4.109, 2.021, -11.389], [7.941, 2.02, -11.389], [4.113, 6.032, -11.408], [2.012, 6.028, -10.07], [2.012, 2.019, -10.057], [6.026, 6.021, -9.874], [6.025, 2.011, -9.864], [2.011, 0.006, -8.606], [2.011, 4.025, -8.603], [6.024, 8.027, -8.473], [6.024, 4.019, -8.471], [3.987, 8.028, -7.112], [0.033, 4.019, -7.111], [0.033, 0.001, -7.114], [3.988, 4.019, -7.111], [4.002, 6.023, -5.684], [4.002, 2.009, -5.687], [0.013, 6.023, -5.684], [0.013, 2.009, -5.687], [6.02, 2.007, -4.257], [6.02, 6.02, -4.257], [2.007, 2.007, -4.257], [2.007, 6.02, -4.257], [6.02, 4.013, -2.838], [6.02, 8.027, -2.838], [2.007, 4.013, -2.838], [2.007, 8.027, -2.838], [0.0, 0.0, -1.419], [0.0, 4.013, -1.419], [4.013, 0.0, -1.419], [4.013, 4.013, -1.419], [0.0, 2.007, 0.0], [0.0, 6.02, 0.0], [4.013, 2.007, 0.0], [4.013, 6.02, 0.0], [2.007, 6.02, 1.419], [2.007, 2.007, 1.419], [6.02, 6.02, 1.419], [6.02, 2.007, 1.419], [2.007, 8.027, 2.838], [2.007, 4.013, 2.838], [6.02, 8.027, 2.838], [6.02, 4.013, 2.838], [4.013, 4.013, 4.257], [4.013, 0.0, 4.257], [8.027, 4.013, 4.257], [8.027, 0.0, 4.257], [4.011, 6.022, 5.729], [4.01, 2.009, 5.655], [8.024, 6.023, 5.712], [8.024, 2.001, 5.641], [6.028, 2.028, 7.047], [1.993, 2.027, 7.048], [6.033, 5.998, 7.182], [1.988, 5.999, 7.182], [6.015, 0.054, 8.53], [2.0, 0.054, 8.531], [1.963, 3.955, 8.576], [6.053, 3.954, 8.576], [8.021, 0.948, 9.774], [4.008, 3.416, 9.857], [4.007, 0.848, 9.909], [8.021, 3.529, 10.051], [6.173, 0.092, 10.964], [1.84, 0.093, 10.966], [8.02, 6.516, 11.912], [5.446, 6.083, 11.995], [2.568, 6.084, 11.996], [4.007, 4.045, 12.105], [1.246, 4.08, 12.158], [6.768, 4.079, 12.158], [-0.006, 1.718, 12.215], [4.007, 0.051, 12.159], [2.549, 2.036, 12.272], [5.465, 2.035, 12.272], [4.007, 6.019, 13.975], [6.717, 5.989, 14.066], [1.298, 5.989, 14.066], [4.007, 1.986, 14.218], [8.02, -0.014, 14.21], [6.709, 2.013, 14.342], [1.306, 2.013, 14.342], [8.02, 4.01, 14.301], [2.631, -0.018, 14.207], [2.67, 4.028, 14.302], [5.384, -0.018, 14.207], [5.344, 4.028, 14.303], [6.681, 8.138, 16.301], [8.021, 2.13, 16.426], [6.684, 4.122, 16.389], [8.021, 6.129, 16.215], [4.008, 8.133, 16.293], [5.332, 2.126, 16.364], [4.008, 4.129, 16.376], [5.348, 6.127, 16.162], [1.334, 8.138, 16.301], [2.683, 2.126, 16.364], [1.332, 4.122, 16.389], [2.667, 6.127, 16.162], [6.675, 6.376, 18.287], [8.021, 0.37, 18.388], [6.667, 2.383, 18.473], [8.021, 4.389, 18.444], [4.008, 6.374, 18.266], [5.342, 0.367, 18.379], [4.008, 2.384, 18.469], [5.342, 4.391, 18.429], [1.341, 6.376, 18.287], [2.674, 0.367, 18.379], [1.349, 2.383, 18.474], [2.674, 4.391, 18.429], [6.67, 4.685, 20.491], [8.022, 6.678, 20.389], [6.674, 0.662, 20.466], [8.022, 2.676, 20.516], [4.008, 4.681, 20.504], [5.343, 6.68, 20.405], [4.008, 0.657, 20.473], [5.343, 2.673, 20.549], [1.347, 4.685, 20.491], [2.674, 6.68, 20.405], [1.343, 0.662, 20.466], [2.674, 2.673, 20.548]]}}, {"contact_face": "(001)", "contact_strains_percent": [5.5, 5.5], "area_angstrom2": 64.4, "formula": "Ge60Ni40Zn32", "electron_barrier_eV": 0.46, "hole_barrier_eV": 0.2, "interface_energy_J_per_m2": 0.92, "k_mesh": [4, 4, 1], "largest_force_eV_per_angstrom": 0.085, "relaxation_settled": true, "thickest_mixed_layer_angstrom": 0.0, "contact_atoms": 72, "contact_atoms_over_3.6_angstrom_from_the_semiconductors": 48, "structure_from_the_learned_potential": {"lattice_angstrom": [[8.027, 0.0, 0.0], [0.0, 8.027, 0.0], [-0.006, -4.017, 34.073]], "species": ["Ni", "Ni", "Ni", "Ni", "Ni", "Ni", "Ni", "Ni", "Zn", "Zn", "Zn", "Zn", "Zn", "Zn", "Zn", "Zn", "Ni", "Ni", "Ni", "Ni", "Ni", "Ni", "Ni", "Ni", "Ge", "Ge", "Ge", "Ge", "Ge", "Ge", "Ge", "Ge", "Ge", "Ge", "Ge", "Ge", "Ge", "Ge", "Ge", "Ge", "Ge", "Ge", "Ge", "Ge", "Ge", "Ge", "Ge", "Ge", "Ge", "Ge", "Ge", "Ge", "Ge", "Ge", "Ge", "Ge", "Ge", "Ge", "Ge", "Ge", "Ge", "Ge", "Ge", "Ge", "Ge", "Ge", "Ge", "Ge", "Ge", "Ge", "Ge", "Ge", "Ge", "Ge", "Ge", "Ge", "Ge", "Ge", "Ge", "Ge", "Ge", "Ge", "Ge", "Ge", "Ni", "Ni", "Ni", "Ni", "Ni", "Ni", "Ni", "Ni", "Zn", "Zn", "Zn", "Zn", "Zn", "Zn", "Zn", "Zn", "Ni", "Ni", "Ni", "Ni", "Ni", "Ni", "Ni", "Ni", "Zn", "Zn", "Zn", "Zn", "Zn", "Zn", "Zn", "Zn", "Ni", "Ni", "Ni", "Ni", "Ni", "Ni", "Ni", "Ni", "Zn", "Zn", "Zn", "Zn", "Zn", "Zn", "Zn", "Zn"], "cartesian_positions_angstrom": [[4.016, 6.024, -14.184], [4.017, 2.01, -14.183], [8.03, 2.01, -14.182], [8.029, 6.023, -14.182], [6.024, 4.017, -14.161], [2.008, 8.031, -14.161], [6.022, 8.03, -14.16], [2.01, 4.017, -14.159], [2.01, 6.025, -12.754], [6.022, 2.01, -12.753], [6.021, 6.024, -12.753], [2.01, 2.01, -12.753], [4.018, 4.017, -12.694], [4.014, 8.03, -12.694], [8.03, 4.016, -12.693], [8.028, 8.03, -12.692], [8.029, 2.01, -11.296], [8.029, 6.022, -11.297], [4.016, 2.01, -11.296], [4.015, 6.023, -11.294], [2.016, 4.018, -11.217], [6.024, 4.017, -11.215], [2.012, 8.03, -11.213], [6.02, 8.031, -11.214], [2.008, 2.011, -9.992], [6.024, 2.011, -9.992], [6.024, 6.024, -9.992], [2.006, 6.023, -9.992], [6.023, 8.031, -8.533], [2.013, 8.031, -8.534], [6.023, 4.017, -8.533], [2.013, 4.018, -8.532], [8.031, 8.031, -7.119], [8.031, 4.016, -7.118], [4.018, 8.031, -7.115], [4.018, 4.016, -7.115], [4.014, 6.024, -5.687], [4.014, 2.01, -5.686], [0.0, 6.024, -5.688], [0.0, 2.011, -5.687], [6.02, 2.007, -4.257], [6.02, 6.02, -4.257], [2.007, 2.007, -4.257], [2.007, 6.02, -4.257], [6.02, 4.013, -2.838], [6.02, 8.027, -2.838], [2.007, 4.013, -2.838], [2.007, 8.027, -2.838], [0.0, 0.0, -1.419], [0.0, 4.013, -1.419], [4.013, 0.0, -1.419], [4.013, 4.013, -1.419], [0.0, 2.007, 0.0], [0.0, 6.02, 0.0], [4.013, 2.007, 0.0], [4.013, 6.02, 0.0], [2.007, 6.02, 1.419], [2.007, 2.007, 1.419], [6.02, 6.02, 1.419], [6.02, 2.007, 1.419], [2.007, 8.027, 2.838], [2.007, 4.013, 2.838], [6.02, 8.027, 2.838], [6.02, 4.013, 2.838], [4.013, 4.013, 4.257], [4.013, 0.0, 4.257], [8.027, 4.013, 4.257], [8.027, 0.0, 4.257], [4.01, 6.019, 5.689], [4.01, 2.006, 5.689], [8.023, 6.019, 5.688], [8.023, 2.006, 5.688], [2.002, 2.001, 7.115], [6.016, 2.0, 7.115], [2.002, 6.014, 7.117], [6.016, 6.014, 7.116], [2.002, 4.005, 8.531], [6.015, 4.005, 8.532], [2.002, 8.019, 8.532], [6.015, 8.019, 8.531], [8.018, 8.023, 9.989], [4.005, 4.012, 9.989], [4.005, 8.024, 9.99], [8.019, 4.013, 9.989], [1.999, 0.006, 11.209], [6.012, 4.018, 11.208], [6.012, 0.009, 11.209], [1.999, 4.018, 11.21], [8.021, 2.005, 11.288], [4.009, 2.005, 11.29], [4.007, 6.018, 11.29], [8.022, 6.019, 11.291], [6.013, 6.025, 12.688], [2.0, 2.011, 12.688], [2.001, 6.024, 12.69], [6.014, 2.012, 12.69], [8.019, 4.013, 12.75], [4.006, 8.027, 12.75], [8.02, 8.028, 12.75], [4.006, 4.014, 12.75], [2.0, 4.016, 14.157], [6.014, 8.029, 14.157], [2.001, 0.003, 14.158], [6.014, 4.017, 14.158], [8.021, 6.02, 14.179], [4.009, 6.02, 14.18], [4.008, 2.006, 14.18], [8.022, 2.007, 14.182], [6.015, 6.022, 15.599], [4.008, 4.014, 15.602], [6.015, 2.009, 15.598], [4.009, 8.027, 15.603], [2.002, 6.022, 15.598], [8.021, 4.014, 15.602], [2.002, 2.009, 15.599], [8.022, 8.027, 15.602], [4.009, 6.02, 17.036], [2.002, 4.014, 17.036], [4.01, 2.007, 17.036], [2.003, 8.028, 17.035], [8.023, 6.02, 17.036], [6.015, 4.014, 17.035], [8.023, 2.007, 17.036], [6.016, 8.028, 17.036], [6.017, 6.021, 18.469], [4.009, 4.014, 18.472], [6.017, 2.008, 18.468], [4.01, 8.027, 18.472], [2.003, 6.021, 18.468], [8.022, 4.013, 18.472], [2.002, 2.007, 18.469], [8.024, 8.027, 18.472]]}, "structure_relaxed_in_r2scan": {"lattice_angstrom": [[8.027, 0.0, 0.0], [0.0, 8.027, 0.0], [-0.006, -4.017, 34.073]], "species": ["Ni", "Ni", "Ni", "Ni", "Ni", "Ni", "Ni", "Ni", "Zn", "Zn", "Zn", "Zn", "Zn", "Zn", "Zn", "Zn", "Ni", "Ni", "Ni", "Ni", "Ni", "Ni", "Ni", "Ni", "Ge", "Ge", "Ge", "Ge", "Ge", "Ge", "Ge", "Ge", "Ge", "Ge", "Ge", "Ge", "Ge", "Ge", "Ge", "Ge", "Ge", "Ge", "Ge", "Ge", "Ge", "Ge", "Ge", "Ge", "Ge", "Ge", "Ge", "Ge", "Ge", "Ge", "Ge", "Ge", "Ge", "Ge", "Ge", "Ge", "Ge", "Ge", "Ge", "Ge", "Ge", "Ge", "Ge", "Ge", "Ge", "Ge", "Ge", "Ge", "Ge", "Ge", "Ge", "Ge", "Ge", "Ge", "Ge", "Ge", "Ge", "Ge", "Ge", "Ge", "Ni", "Ni", "Ni", "Ni", "Ni", "Ni", "Ni", "Ni", "Zn", "Zn", "Zn", "Zn", "Zn", "Zn", "Zn", "Zn", "Ni", "Ni", "Ni", "Ni", "Ni", "Ni", "Ni", "Ni", "Zn", "Zn", "Zn", "Zn", "Zn", "Zn", "Zn", "Zn", "Ni", "Ni", "Ni", "Ni", "Ni", "Ni", "Ni", "Ni", "Zn", "Zn", "Zn", "Zn", "Zn", "Zn", "Zn", "Zn"], "cartesian_positions_angstrom": [[4.016, 6.024, -14.184], [4.017, 2.01, -14.183], [8.03, 2.01, -14.182], [8.029, 6.023, -14.182], [6.024, 4.017, -14.161], [2.008, 8.031, -14.161], [6.022, 8.03, -14.16], [2.01, 4.017, -14.159], [2.01, 6.025, -12.754], [6.022, 2.01, -12.753], [6.021, 6.024, -12.753], [2.01, 2.01, -12.753], [4.018, 4.017, -12.694], [4.014, 8.03, -12.694], [8.03, 4.016, -12.693], [8.028, 8.03, -12.692], [8.029, 2.01, -11.296], [8.029, 6.022, -11.297], [4.016, 2.01, -11.296], [4.015, 6.023, -11.294], [2.016, 4.018, -11.217], [6.024, 4.017, -11.215], [2.012, 8.03, -11.213], [6.02, 8.031, -11.214], [2.008, 2.011, -9.992], [6.024, 2.011, -9.992], [6.024, 6.024, -9.992], [2.006, 6.023, -9.992], [6.023, 8.031, -8.533], [2.013, 8.031, -8.534], [6.023, 4.017, -8.533], [2.013, 4.018, -8.532], [8.031, 8.031, -7.119], [8.031, 4.016, -7.118], [4.018, 8.031, -7.115], [4.018, 4.016, -7.115], [4.014, 6.024, -5.687], [4.014, 2.01, -5.686], [0.0, 6.024, -5.688], [0.0, 2.011, -5.687], [6.02, 2.007, -4.257], [6.02, 6.02, -4.257], [2.007, 2.007, -4.257], [2.007, 6.02, -4.257], [6.02, 4.013, -2.838], [6.02, 8.027, -2.838], [2.007, 4.013, -2.838], [2.007, 8.027, -2.838], [0.0, 0.0, -1.419], [0.0, 4.013, -1.419], [4.013, 0.0, -1.419], [4.013, 4.013, -1.419], [0.0, 2.007, 0.0], [0.0, 6.02, 0.0], [4.013, 2.007, 0.0], [4.013, 6.02, 0.0], [2.007, 6.02, 1.419], [2.007, 2.007, 1.419], [6.02, 6.02, 1.419], [6.02, 2.007, 1.419], [2.007, 8.027, 2.838], [2.007, 4.013, 2.838], [6.02, 8.027, 2.838], [6.02, 4.013, 2.838], [4.013, 4.013, 4.257], [4.013, 0.0, 4.257], [8.027, 4.013, 4.257], [8.027, 0.0, 4.257], [4.01, 6.019, 5.689], [4.01, 2.006, 5.689], [8.023, 6.019, 5.688], [8.023, 2.006, 5.688], [2.002, 2.001, 7.115], [6.016, 2.0, 7.115], [2.002, 6.014, 7.117], [6.016, 6.014, 7.116], [2.002, 4.005, 8.531], [6.015, 4.005, 8.532], [2.002, 8.019, 8.532], [6.015, 8.019, 8.531], [8.018, 8.023, 9.989], [4.005, 4.012, 9.989], [4.005, 8.024, 9.99], [8.019, 4.013, 9.989], [1.999, 0.006, 11.209], [6.012, 4.018, 11.208], [6.012, 0.009, 11.209], [1.999, 4.018, 11.21], [8.021, 2.005, 11.288], [4.009, 2.005, 11.29], [4.007, 6.018, 11.29], [8.022, 6.019, 11.291], [6.013, 6.025, 12.688], [2.0, 2.011, 12.688], [2.001, 6.024, 12.69], [6.014, 2.012, 12.69], [8.019, 4.013, 12.75], [4.006, 8.027, 12.75], [8.02, 8.028, 12.75], [4.006, 4.014, 12.75], [2.0, 4.016, 14.157], [6.014, 8.029, 14.157], [2.001, 0.003, 14.158], [6.014, 4.017, 14.158], [8.021, 6.02, 14.179], [4.009, 6.02, 14.18], [4.008, 2.006, 14.18], [8.022, 2.007, 14.182], [6.015, 6.022, 15.599], [4.008, 4.014, 15.602], [6.015, 2.009, 15.598], [4.009, 8.027, 15.603], [2.002, 6.022, 15.598], [8.021, 4.014, 15.602], [2.002, 2.009, 15.599], [8.022, 8.027, 15.602], [4.009, 6.02, 17.036], [2.002, 4.014, 17.036], [4.01, 2.007, 17.036], [2.003, 8.028, 17.035], [8.023, 6.02, 17.036], [6.015, 4.014, 17.035], [8.023, 2.007, 17.036], [6.016, 8.028, 17.036], [6.017, 6.021, 18.469], [4.009, 4.014, 18.472], [6.017, 2.008, 18.468], [4.01, 8.027, 18.472], [2.003, 6.021, 18.468], [8.022, 4.013, 18.472], [2.002, 2.007, 18.469], [8.024, 8.027, 18.472]]}}, {"contact_face": "(001)", "contact_strains_percent": [-0.5, -0.5], "area_angstrom2": 64.4, "formula": "Ge76Ni36Zn45", "electron_barrier_eV": 0.63, "hole_barrier_eV": 0.03, "interface_energy_J_per_m2": 0.99, "k_mesh": [4, 4, 1], "largest_force_eV_per_angstrom": 0.023, "relaxation_settled": true, "thickest_mixed_layer_angstrom": 0.0, "contact_atoms": 81, "contact_atoms_over_3.6_angstrom_from_the_semiconductors": 63, "structure_from_the_learned_potential": {"lattice_angstrom": [[8.027, 0.0, 0.0], [0.0, 8.027, 0.0], [3.384, -0.693, 42.871]], "species": ["Zn", "Zn", "Zn", "Zn", "Zn", "Zn", "Zn", "Zn", "Zn", "Ni", "Ni", "Ni", "Ni", "Ni", "Ni", "Ni", "Ni", "Ni", "Zn", "Zn", "Zn", "Zn", "Zn", "Zn", "Zn", "Zn", "Zn", "Ge", "Ge", "Ge", "Ge", "Ge", "Ge", "Ge", "Ge", "Ge", "Ge", "Ge", "Ge", "Ge", "Ge", "Ge", "Ge", "Ge", "Ge", "Ge", "Ge", "Ge", "Ge", "Ge", "Ge", "Ge", "Ge", "Ge", "Ge", "Ge", "Ge", "Ge", "Ge", "Ge", "Ge", "Ge", "Ge", "Ge", "Ge", "Ge", "Ge", "Ge", "Ge", "Ge", "Ge", "Ge", "Ge", "Ge", "Ge", "Ge", "Ge", "Ge", "Ge", "Ge", "Ge", "Ge", "Ge", "Ge", "Ge", "Ge", "Ge", "Ge", "Ge", "Ge", "Ge", "Ge", "Ge", "Ge", "Ge", "Ge", "Ge", "Ge", "Ge", "Ge", "Ge", "Ge", "Ge", "Zn", "Zn", "Zn", "Zn", "Zn", "Zn", "Zn", "Zn", "Zn", "Ni", "Ni", "Ni", "Ni", "Ni", "Ni", "Ni", "Ni", "Ni", "Zn", "Zn", "Zn", "Zn", "Zn", "Zn", "Zn", "Zn", "Zn", "Ni", "Ni", "Ni", "Ni", "Ni", "Ni", "Ni", "Ni", "Ni", "Zn", "Zn", "Zn", "Zn", "Zn", "Zn", "Zn", "Zn", "Zn", "Ni", "Ni", "Ni", "Ni", "Ni", "Ni", "Ni", "Ni", "Ni"], "cartesian_positions_angstrom": [[2.017, 2.023, -18.258], [2.018, 4.714, -18.238], [2.018, 7.354, -18.239], [7.343, 2.024, -18.226], [4.715, 2.024, -18.224], [7.345, 4.72, -18.21], [4.713, 4.72, -18.208], [7.345, 7.348, -18.21], [4.713, 7.348, -18.209], [3.361, 3.371, -16.658], [0.673, 3.371, -16.661], [0.672, 0.669, -16.663], [3.362, 0.669, -16.66], [3.36, 6.033, -16.585], [0.673, 6.032, -16.587], [6.031, 3.385, -16.568], [6.031, 0.656, -16.569], [6.031, 6.033, -16.456], [2.015, 2.019, -15.17], [4.682, 2.021, -15.074], [7.379, 2.021, -15.073], [2.017, 4.687, -15.025], [2.017, 7.381, -15.025], [4.678, 4.672, -14.934], [7.384, 4.671, -14.933], [4.679, 7.398, -14.934], [7.384, 7.398, -14.934], [3.39, 4.089, -12.8], [0.648, 4.086, -12.8], [3.39, 7.968, -12.798], [0.647, 7.97, -12.798], [3.879, 2.017, -11.48], [0.152, 2.016, -11.478], [0.152, 6.028, -11.331], [3.88, 6.03, -11.328], [6.027, 2.014, -10.171], [6.028, 6.028, -10.088], [2.016, 2.016, -9.864], [2.015, 6.028, -9.76], [6.026, 0.023, -8.645], [6.026, 4.005, -8.646], [2.012, 0.032, -8.434], [2.012, 3.998, -8.433], [4.063, 0.018, -7.112], [7.986, 0.017, -7.112], [4.064, 4.006, -7.112], [7.986, 4.005, -7.111], [4.033, 6.025, -5.692], [4.034, 2.011, -5.676], [-0.018, 6.024, -5.692], [-0.019, 2.01, -5.676], [6.02, 2.007, -4.257], [6.02, 6.02, -4.257], [2.007, 2.007, -4.257], [2.007, 6.02, -4.257], [6.02, 4.013, -2.838], [6.02, 8.027, -2.838], [2.007, 4.013, -2.838], [2.007, 8.027, -2.838], [0.0, 0.0, -1.419], [0.0, 4.013, -1.419], [4.013, 0.0, -1.419], [4.013, 4.013, -1.419], [0.0, 2.007, 0.0], [0.0, 6.02, 0.0], [4.013, 2.007, 0.0], [4.013, 6.02, 0.0], [2.007, 6.02, 1.419], [2.007, 2.007, 1.419], [6.02, 6.02, 1.419], [6.02, 2.007, 1.419], [2.007, 8.027, 2.838], [2.007, 4.013, 2.838], [6.02, 8.027, 2.838], [6.02, 4.013, 2.838], [4.013, 4.013, 4.257], [4.013, 0.0, 4.257], [8.027, 4.013, 4.257], [8.027, 0.0, 4.257], [4.012, 6.039, 5.692], [4.012, 1.987, 5.692], [8.023, 6.04, 5.677], [8.023, 1.986, 5.677], [1.991, 6.064, 7.11], [1.992, 1.956, 7.109], [6.029, 6.062, 7.114], [6.029, 1.957, 7.113], [1.98, 4.009, 8.428], [6.037, 4.009, 8.435], [1.989, 8.023, 8.647], [6.031, 8.023, 8.65], [4.004, 4.008, 9.759], [-0.002, 4.006, 9.859], [4.008, 8.02, 10.094], [-0.003, 8.019, 10.171], [4.003, 5.868, 11.333], [4.005, 2.145, 11.331], [-0.003, 5.868, 11.473], [-0.002, 2.143, 11.474], [5.952, 5.375, 12.787], [5.95, 2.637, 12.786], [2.061, 5.374, 12.807], [2.065, 2.636, 12.806], [5.42, 1.351, 14.929], [5.42, 6.669, 14.931], [2.693, 6.668, 14.94], [2.693, 1.35, 14.939], [5.404, 4.01, 15.021], [2.71, 4.009, 15.03], [0.051, 1.345, 15.065], [0.051, 6.672, 15.068], [0.046, 4.009, 15.164], [4.059, 8.021, 16.455], [6.71, 8.022, 16.558], [1.408, 8.021, 16.573], [4.06, 5.35, 16.588], [4.06, 2.664, 16.586], [6.723, 5.353, 16.655], [6.723, 2.662, 16.653], [1.394, 5.35, 16.668], [1.395, 2.663, 16.666], [5.376, 1.31, 18.207], [5.377, 6.706, 18.208], [2.748, 1.31, 18.211], [2.748, 6.705, 18.212], [0.042, 6.707, 18.227], [0.042, 1.308, 18.226], [5.383, 4.005, 18.236], [2.742, 4.005, 18.241], [0.042, 4.005, 18.26], [6.725, 2.65, 19.825], [6.724, 8.022, 19.833], [6.725, 5.357, 19.822], [4.066, 2.652, 19.835], [4.066, 8.022, 19.848], [4.066, 5.356, 19.832], [1.392, 2.65, 19.818], [1.393, 8.021, 19.826], [1.392, 5.357, 19.815], [0.048, 4.004, 21.411], [0.049, 1.329, 21.436], [0.048, 6.684, 21.424], [5.401, 4.004, 21.437], [5.401, 1.33, 21.462], [5.401, 6.683, 21.451], [2.722, 4.004, 21.42], [2.721, 1.33, 21.446], [2.722, 6.683, 21.435], [6.755, 2.676, 23.047], [6.755, 8.01, 23.053], [6.753, 5.339, 23.035], [4.048, 2.677, 23.049], [4.047, 8.01, 23.055], [4.05, 5.338, 23.038], [1.384, 2.678, 23.038], [1.384, 8.009, 23.044], [1.384, 5.339, 23.021]]}, "structure_relaxed_in_r2scan": {"lattice_angstrom": [[8.027, 0.0, 0.0], [0.0, 8.027, 0.0], [3.378, -0.699, 42.878]], "species": ["Zn", "Zn", "Zn", "Zn", "Zn", "Zn", "Zn", "Zn", "Zn", "Ni", "Ni", "Ni", "Ni", "Ni", "Ni", "Ni", "Ni", "Ni", "Zn", "Zn", "Zn", "Zn", "Zn", "Zn", "Zn", "Zn", "Zn", "Ge", "Ge", "Ge", "Ge", "Ge", "Ge", "Ge", "Ge", "Ge", "Ge", "Ge", "Ge", "Ge", "Ge", "Ge", "Ge", "Ge", "Ge", "Ge", "Ge", "Ge", "Ge", "Ge", "Ge", "Ge", "Ge", "Ge", "Ge", "Ge", "Ge", "Ge", "Ge", "Ge", "Ge", "Ge", "Ge", "Ge", "Ge", "Ge", "Ge", "Ge", "Ge", "Ge", "Ge", "Ge", "Ge", "Ge", "Ge", "Ge", "Ge", "Ge", "Ge", "Ge", "Ge", "Ge", "Ge", "Ge", "Ge", "Ge", "Ge", "Ge", "Ge", "Ge", "Ge", "Ge", "Ge", "Ge", "Ge", "Ge", "Ge", "Ge", "Ge", "Ge", "Ge", "Ge", "Ge", "Zn", "Zn", "Zn", "Zn", "Zn", "Zn", "Zn", "Zn", "Zn", "Ni", "Ni", "Ni", "Ni", "Ni", "Ni", "Ni", "Ni", "Ni", "Zn", "Zn", "Zn", "Zn", "Zn", "Zn", "Zn", "Zn", "Zn", "Ni", "Ni", "Ni", "Ni", "Ni", "Ni", "Ni", "Ni", "Ni", "Zn", "Zn", "Zn", "Zn", "Zn", "Zn", "Zn", "Zn", "Zn", "Ni", "Ni", "Ni", "Ni", "Ni", "Ni", "Ni", "Ni", "Ni"], "cartesian_positions_angstrom": [[2.019, 2.034, -18.282], [2.02, 4.718, -18.25], [2.019, 7.354, -18.241], [7.336, 2.033, -18.223], [4.721, 2.03, -18.228], [7.337, 4.732, -18.206], [4.719, 4.732, -18.215], [7.337, 7.34, -18.196], [4.719, 7.343, -18.203], [3.361, 3.385, -16.68], [0.674, 3.385, -16.679], [0.675, 0.673, -16.683], [3.357, 0.674, -16.683], [3.354, 6.032, -16.594], [0.682, 6.034, -16.594], [6.024, 3.41, -16.572], [6.027, 0.648, -16.575], [6.026, 6.031, -16.441], [2.015, 2.024, -15.219], [4.684, 2.022, -15.112], [7.374, 2.025, -15.117], [2.015, 4.686, -15.04], [2.017, 7.395, -15.043], [4.66, 4.672, -14.936], [7.398, 4.672, -14.944], [4.662, 7.407, -14.945], [7.396, 7.406, -14.949], [3.369, 4.078, -12.789], [0.657, 4.079, -12.789], [3.369, 7.956, -12.786], [0.66, 7.952, -12.786], [3.869, 2.005, -11.472], [0.152, 2.003, -11.476], [0.147, 6.016, -11.321], [3.873, 6.017, -11.32], [6.024, 2.008, -10.168], [6.024, 6.02, -10.072], [2.009, 2.006, -9.868], [2.01, 6.017, -9.755], [6.023, 0.023, -8.643], [6.023, 3.992, -8.643], [2.008, 0.027, -8.435], [2.008, 3.983, -8.433], [4.061, 0.014, -7.114], [7.983, 0.014, -7.112], [4.061, 3.998, -7.113], [7.983, 3.999, -7.111], [4.035, 6.02, -5.695], [4.036, 2.006, -5.677], [-0.02, 6.02, -5.694], [-0.022, 2.006, -5.676], [6.02, 2.007, -4.257], [6.02, 6.02, -4.257], [2.007, 2.007, -4.257], [2.007, 6.02, -4.257], [6.02, 4.013, -2.838], [6.02, 8.027, -2.838], [2.007, 4.013, -2.838], [2.007, 8.027, -2.838], [0.0, 0.0, -1.419], [0.0, 4.013, -1.419], [4.013, 0.0, -1.419], [4.013, 4.013, -1.419], [0.0, 2.007, 0.0], [0.0, 6.02, 0.0], [4.013, 2.007, 0.0], [4.013, 6.02, 0.0], [2.007, 6.02, 1.419], [2.007, 2.007, 1.419], [6.02, 6.02, 1.419], [6.02, 2.007, 1.419], [2.007, 8.027, 2.838], [2.007, 4.013, 2.838], [6.02, 8.027, 2.838], [6.02, 4.013, 2.838], [4.013, 4.013, 4.257], [4.013, 0.0, 4.257], [8.027, 4.013, 4.257], [8.027, 0.0, 4.257], [4.016, 6.041, 5.694], [4.015, 1.986, 5.694], [8.027, 6.042, 5.676], [8.027, 1.984, 5.677], [1.994, 6.065, 7.11], [1.994, 1.959, 7.111], [6.036, 6.064, 7.113], [6.036, 1.96, 7.114], [1.982, 4.012, 8.43], [6.052, 4.012, 8.437], [1.986, 8.024, 8.642], [6.043, 8.024, 8.645], [4.014, 4.011, 9.754], [0.008, 4.011, 9.866], [4.014, 8.023, 10.072], [0.004, 8.022, 10.167], [4.014, 5.873, 11.319], [4.014, 2.148, 11.32], [0.009, 5.868, 11.474], [0.007, 2.152, 11.47], [5.957, 5.365, 12.777], [5.958, 2.654, 12.778], [2.083, 5.362, 12.795], [2.079, 2.652, 12.795], [5.421, 1.363, 14.93], [5.421, 6.651, 14.938], [2.687, 6.654, 14.951], [2.686, 1.36, 14.947], [5.41, 4.008, 15.033], [2.7, 4.006, 15.047], [0.052, 1.339, 15.108], [0.049, 6.676, 15.114], [0.047, 4.008, 15.216], [4.065, 8.024, 16.44], [6.688, 8.026, 16.563], [1.42, 8.022, 16.579], [4.061, 5.341, 16.592], [4.064, 2.668, 16.592], [6.712, 5.349, 16.671], [6.713, 2.661, 16.672], [1.396, 5.347, 16.686], [1.395, 2.666, 16.686], [5.367, 1.304, 18.21], [5.367, 6.713, 18.201], [2.755, 1.304, 18.202], [2.758, 6.712, 18.196], [0.036, 6.713, 18.221], [0.039, 1.302, 18.226], [5.38, 4.002, 18.244], [2.744, 4.003, 18.242], [0.035, 4.003, 18.28], [6.712, 2.638, 19.825], [6.714, 8.022, 19.834], [6.71, 5.37, 19.813], [4.064, 2.651, 19.839], [4.063, 8.022, 19.851], [4.066, 5.357, 19.828], [1.399, 2.638, 19.805], [1.397, 8.02, 19.816], [1.4, 5.372, 19.789], [0.051, 4.009, 21.391], [0.05, 1.324, 21.438], [0.049, 6.681, 21.419], [5.399, 4.002, 21.438], [5.392, 1.323, 21.485], [5.392, 6.689, 21.46], [2.712, 4.009, 21.415], [2.72, 1.324, 21.456], [2.72, 6.681, 21.436], [6.764, 2.687, 23.051], [6.762, 7.999, 23.071], [6.75, 5.338, 23.037], [4.031, 2.689, 23.062], [4.029, 7.998, 23.086], [4.044, 5.336, 23.046], [1.379, 2.685, 23.041], [1.381, 8.002, 23.058], [1.379, 5.339, 23.022]]}}], "notes_on_the_results": {"notes": ["at hole barriers under 0.02 eV the Fermi level is inside r²SCAN's own valence band, whose holes may hold the barrier up", "the search could add or remove atoms at the chemical potentials given, as if from a reservoir, and the interface energy includes what that gained; had the two crystals been their only source, with pure elements left over, the same cells would give 1.04 J/m², or less if those elements reacted in turn"]}, "run_times": ["structure search with the learned potential PET-MAD, 4 runs (132 to 158 atoms): 595 to 834 s each on 16 vCPUs (AMD EPYC).", "r²SCAN relaxation in our DFT code, 3 runs (132 to 157 atoms): 62 to 312 s each on 16 vCPUs (AMD EPYC, Intel Xeon).", "r²SCAN single point in our DFT code (152 atoms): 438 s on 60 vCPUs (AMD EPYC).", "r²SCAN single point in our DFT code (132 atoms): 270 s on 16 vCPUs (Intel Xeon).", "r²SCAN single point in our DFT code (157 atoms): 223 s on 60 vCPUs (AMD EPYC)."]}